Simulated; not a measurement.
{"film": "amorphous In–Zn oxide (In:Zn = 1:3)", "defect": "an oxygen vacancy", "method": "Plane-wave PAW DFT in VASP 6.6.1, with the potentials In_d, Ga_d_GW, Zn, O and H, at 450 eV, in a periodic amorphous cell of about 72 metal atoms, made self-consistent at the one k-point (¼, ¼, ¼). Each run begins with a rough one in PBEsol, which in a charged cell gives a BRMIX warning, as it starts from neutral atoms. Every run is a single point at a structure that r²SCAN relaxed in our DFT code, in a cell that a learned potential had quenched. A defect's structure is a minimum from a search about one site. It needn't be the lowest there, nor its charge the stable one. The cell has one defect for about 100 O, and a uniform background cancels any charge. Its O are matched to the perfect film's by the least movement, which also names any vacant site, and a distance from the defect is from the nearest of that site and its H. r²SCAN and LAK are meta-GGAs, and HSE06 is a screened hybrid. A shift is a core electron's binding energy, as XPS sees it, less its element's mean in the perfect cell. An initial-state shift has no hole, and is that of the depth of r²SCAN's 1s level, for the metals too. A shift with the hole comes from the cost in total energy of taking an electron from one atom's O 1s, In 3d, Ga 2p or Zn 2p shell and out of the cell, while the valence electrons relax, without spin, and the atoms and the other core electrons are held. That cost less the 1s level's depth is set against its mean over eight O, or two atoms of that metal, drawn at random from the perfect cell, and the difference is added to the initial-state shift. A defect's cell is aligned with the perfect one on the levels of the half of the atoms that lie furthest from the defect. The atoms described are any hydroxyl's O, the nearest metal to any H on metal and, where electrons are trapped, the nearby metal or pair of metals whose spheres gain most s electrons in r²SCAN. Beside an H, those must also match the metals that hold the electrons in our DFT code. If that leaves no O or no metal, the most changed one is added, which is that within 4 Å whose 1s level the defect moves most, up or down. In, Ga and Zn count as bonded to O within 2.65, 2.35 and 2.5 Å, and to H within 2.45, 2.2 and 2.25, and H to O within 1.3.", "film's_making": "The film is modelled by 7 cubic, periodic and stoichiometric cells of 153 atoms, with no surface and no hydrogen of their own. A learned potential cooled each from a melt, at 30 K/ps from 1,900 to 700 K, at no pressure. Most compositions were cooled more slowly, but those like this one then tend to crystallise. 3 more of this film's cells were dropped for beginning to crystallise. r²SCAN relaxed the cells to zero pressure, though a cube keeps a shear stress of about 1 GPa, and aged them: it put a vacancy (neutral, and +2) or a proton at each O, or a hydride beside each metal atom, relaxed, undid that and relaxed again, and kept any form that was over 0.04 eV lower with no O–O or metal–metal bond. A wider search can still find lower ones. A sputtered or ALD film isn't made so, and its structure may differ.", "known_errors": "An initial-state shift can have the wrong sign beside a defect: in our first 450 or so defects, r²SCAN's hole added 0.4 to 1.0 eV at a hydroxyl, and took 0.3 to 1.0 eV from a metal with trapped electrons, 0.2 ± 0.1 from a hydride's metal and 0.1 ± 0.2 from an O beside a vacancy. Beside a charged defect that was alone, with no free carriers, the shifts would be roughly 0.2 eV higher for each positive charge and lower for each negative one, which can be 100% of them, and that isn't added. The few drawn atoms leave the zero of the shifts with a hole unsure by about 0.04 eV, or 8% of a shift of 0.5 eV. In five defects' cells, a cutoff of 600 eV or four k-points moved r²SCAN's shifts by at most 0.01 eV, or 2% of their mean size. Between gases, such shifts were within about 5% of those of PySCF with all electrons, though each metal had only two or three gases. No larger cell was tried, and no second code has repeated a film.", "lab_check": "Against hydroxyls' measured O 1s shifts in eight crystalline hydroxides and oxyhydroxides, r²SCAN's were 14% (0.16 eV) off on average, mostly too small, which passes our bar of 25%. LAK's and HSE06's were 12% off. In amorphous InGaZnO₄, ZnGa₂O₄ and ZnAl₂O₄, seven separations of O 1s from a metal's line, less the same in that metal's own oxide, were 92% (0.23 eV) off in r²SCAN, which misses that bar, though the sources themselves scatter by 0.1 to 0.3 eV. The shifts of metal–metal bonds in GaSe and InSe had the right sign and were 33% too small, but are too few for a test. No shift at a vacancy or a hydride was checked.", "series": "XPS shifts: oxygen vacancies in amorphous In–Zn oxide (In:Zn = 1:3)", "cell": {"name": "cell 4, site 144", "atoms_with_no_defect": "In18 Zn54 O81", "side_Å": 12.36, "film's_density_g/cm³": 6.03}, "charge": "+2", "metals_about_the_vacant_site_in_the_perfect_film": "Zn4", "atoms_within_4_Å_of_the_defect_or_described_below,_by_their_numbers_in_this_cell,_xyz_in_Å": "the vacant site: 0.00 0.00 0.00; Zn 60: 1.10 -1.28 1.66; Zn 25: 1.34 0.81 -1.97; Zn 28: -1.07 2.16 1.05; Zn 32: -1.15 -2.38 0.14; O 108: 2.11 1.77 -0.50; O 109: -0.56 -1.98 1.94; O 92: -0.37 -2.37 -1.57; O 138: -2.32 0.91 1.82; O 82: 2.44 -0.04 1.91; O 119: -1.87 2.61 -0.63; Zn 43: 1.53 -2.47 -1.55; O 88: -2.95 -1.60 -0.25; O 149: 1.83 -2.80 0.57; O 99: 2.13 -0.83 -2.54; O 116: -2.11 -0.13 -2.73; O 126: 0.39 2.66 2.17; Zn 58: -3.52 0.03 0.60; O 150: 0.16 1.82 -3.07; Zn 59: -2.76 1.36 -1.85; In 9: 2.44 2.06 1.77", "about_this_form": ["The film doesn't go back once this defect is undone, so its changes include a lasting rearrangement."], "atoms": [{"line": "O 1s of atom 116", "is": "the most changed O within 4 Å", "neighbours_(and_how_many_O_each_metal_has)": "Zn at 1.85 Å (4 O), Zn at 1.86 Å (4 O), In at 2.02 Å (6 O)", "from_the_defect_Å": 3.45, "in_the_perfect_film": "Zn at 1.93 Å (4 O), Zn at 1.93 Å (4 O), Zn at 2.05 Å (4 O), In at 2.12 Å (6 O)", "moved_from_there_Å": 0.28, "initial-state_shift_in_r²SCAN_eV": -0.73, "of_which_the_change_from_the_perfect_film_eV": -0.99, "shift_with_the_hole_eV": {"r²SCAN": -0.57, "LAK": -0.59, "HSE06": -0.62}}, {"line": "Zn 2p of atom 60", "is": "the most changed metal within 4 Å", "neighbours": "O at 1.83, 1.84 and 2.00 Å; nearest metal Zn at 2.94 Å", "from_the_defect_Å": 2.37, "in_the_perfect_film": "O at 1.94, 1.99, 2.01 and 2.02 Å; nearest metal Zn at 2.98 Å", "moved_from_there_Å": 0.44, "initial-state_shift_in_r²SCAN_eV": 0.74, "of_which_the_change_from_the_perfect_film_eV": 0.86, "shift_with_the_hole_eV": {"r²SCAN": 0.51, "LAK": 0.48, "HSE06": 0.55}}], "other_atoms_within_4_Å": {"columns": "the atom (and its neighbours), its distance from the defect in Å, its initial-state shift in r²SCAN, and the change in that from the perfect film, in eV", "rows": ["Zn 25 (3 O, was 4 O) 2.52 0.53 0.67", "Zn 28 (3 O, was 4 O) 2.63 0.50 0.57", "Zn 32 (4 O) 2.64 -0.48 -0.11", "O 108 (In2Zn2) 2.80 0.01 0.22", "O 109 (InZn2, was In2Zn2) 2.83 -0.01 -0.08", "O 92 (Zn3) 2.87 -0.86 -0.36", "O 138 (Zn3, was Zn4) 3.09 -0.24 -0.14", "O 82 (In2Zn) 3.10 0.34 0.64", "O 119 (Zn4) 3.28 0.21 0.02", "Zn 43 (4 O) 3.29 -0.38 -0.07", "O 88 (InZn3) 3.36 -0.60 -0.46", "O 149 (In2Zn2) 3.39 0.20 0.21", "O 99 (InZn3) 3.41 0.20 0.03", "O 126 (In2Zn2) 3.46 0.31 0.32", "Zn 58 (4 O) 3.57 -0.46 -0.43", "O 150 (Zn4) 3.57 0.07 0.00", "Zn 59 (4 O) 3.59 -0.14 -0.44", "In 9 (6 O) 3.66 0.03 0.22"]}, "initial-state_shifts_in_r²SCAN_of_the_cell's_80_O": {"mean_change_from_the_perfect_film_of_the_12_within_4_Å_eV": -0.05, "greatest_eV": {"here": 0.59, "at_the_same_sites_in_the_perfect_film": 0.7}, "number_over_+0.8_eV": {"here": 0, "at_the_same_sites_in_the_perfect_film": 0}}, "rough_addition_to_the_shifts_beside_the_defect_if_it_were_alone,_with_no_background_or_free_carriers,_as_a_point_charge_in_the_film's_calculated_static_permittivity_eV": 0.41, "mean_seconds_for_one_hole_on_16_vCPUs,_with_the_last_two_starting_from_r²SCAN's_orbitals": {"the start in PBEsol": 168, "r²SCAN": 290, "LAK": 438, "HSE06": 1824}, "run_times": ["r²SCAN ground state, with core levels and field gradients, in VASP, 2 runs (152 to 153 atoms): 417 to 548 s each on 16 vCPUs (AMD EPYC).", "single points with a core hole in r²SCAN, then LAK, then HSE06, in VASP, 2 runs (152 atoms): 1,740 to 3,704 s each on 16 vCPUs (AMD EPYC, Intel Xeon).", "LAK ground state, with core levels and field gradients, in VASP (152 atoms): 670 s on 16 vCPUs (AMD EPYC).", "HSE06 ground state, with core levels and field gradients, in VASP (152 atoms): 2,730 s on 16 vCPUs (Intel Xeon)."]}